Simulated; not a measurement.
{"formula": "K3TeF", "space_group": "Pm-3m", "property": "orbital make-up of the electronic states", "method": {"name": "r²SCAN+rVV10, with Löwdin's projections of the states", "program": "our DFT code", "known_error": "In our tests on 61 crystals, our DFT code and VASP agreed within 0.05 eV on a centre and 1 point on a share nine times in ten, but another choice of orbitals often changes a share by 10 to 60% of itself, and typically moves a centre by 0.1 eV, or by 0.3 for an early metal's d and 0.7 for a metal's p."}, "notes": ["Our DFT code projects the states on free atoms' orbitals, made orthogonal by Löwdin's method, and our own script averages over energy, so counts and shares are approximate.", "A shell's centre is the mean energy of the middle 80% of its filled states, over all its element's atoms, and its marks are the means around their 10% and 90% points. Its count includes its share of the bonds, so a formally empty shell has one too.", "What a shell has below the lowest energy that is counted, as in the 2s bands of N, O and F, is left out, so its count can be short.", "Energies are from the valence-band top, and states are counted down to −12 eV, or −17 for K 3p and Te 5s. A shell may have gaps between its marks, so its centre is a mean and needn't be a level. Weight in a distant band can pull a mark far out, and the centre too.", "The shares of the highest filled and the lowest empty state are means over any states that are degenerate with them. Those within 0.3 eV can differ, since a flatter band nearby can outweigh that state.", "These states are calculated without spin–orbit coupling, which would split Te 5p.", "The remaining notes are on the crystal's structure and ground state.", "The gap in r²SCAN+rVV10 is typically 20 to 30% too narrow, by our tests.", "With spin–orbit coupling a gap in r²SCAN+rVV10 is usually too narrow, so it needn't be nearer the real one than the gap without."], "caution": "Some of these results are doubtful; see the notes after them.", "values": {"filled_shells": {"K 3p": {"electrons_per_atom": 6.0, "centre_eV": -13.57, "lower_mark_eV": -13.8, "upper_mark_eV": -13.4}, "Te 5s": {"electrons_per_atom": 1.8, "centre_eV": -8.94, "lower_mark_eV": -9.0, "upper_mark_eV": -8.9}, "Te 5p": {"electrons_per_atom": 5.3, "centre_eV": -0.53, "lower_mark_eV": -1.0, "upper_mark_eV": -0.2}, "F 2p": {"electrons_per_atom": 5.8, "centre_eV": -4.18, "lower_mark_eV": -4.4, "upper_mark_eV": -4.0}}, "shares_within_0.3_eV_of_the_valence_band_top_percent": {"Te 5p": 96, "the rest": 4}, "shares_within_0.3_eV_of_the_conduction_band_bottom_percent": {"Te 5s": 20, "Te 5p": 3, "the rest": 77}, "shares_of_the_highest_filled_state_percent": {"Te 5p": 98, "the rest": 2}, "shares_of_the_lowest_empty_state_percent": {"Te 5s": 22, "the rest": 78}}, "structure": {"cell": {"a": 5.212}, "sites": [["K", "3c", 0, 0.5, 0.5], ["Te", "1a", 0, 0, 0], ["F", "1b", 0.5, 0.5, 0.5]], "relaxed_in": "r²SCAN+rVV10", "starting_structure": "a calculated one from the Open Quantum Materials Database"}, "ground_state": {"method": "r²SCAN+rVV10", "program": "our DFT code", "energy_above_hull_meV_per_atom": 0, "magnetic_order": "none"}, "notes_on_the_results": {"notes": ["The highest energy at which K 3p holds most of the states is −13.34 eV, and the next band begins 4.20 eV above that.", "The rest of the states lies in shells that aren't named, such as most elements' outer s, or in no orbital, as between the atoms. At the conduction-band bottom it is so large that the named shells are a poor description. Most metals' empty p shells aren't projected on, so their neighbours' counts and shares take in part of that weight."]}, "run_times": {"this_property": ["Our DFT code, r²SCAN+rVV10 single point with density of states (5 atoms, 5×5×5 k-mesh, 11×11×11 k-mesh for the density of states): 13 s on 4 vCPUs (Intel Xeon)."]}}